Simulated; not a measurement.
{"formula": "C8H9NO4S", "space_group": "P-1", "property": "effective masses", "method": {"name": "r²SCAN+rVV10 without spin–orbit coupling or phonons, as the bare bands' conductivity masses, averaged over each edge's carriers at 300 K", "program": "The DFT code and BoltzTraP2 26.3.1"}, "notes": ["A carrier's mass is the harmonic mean over directions.", "The distance to the next band is the least at one k-point, among the states within 0.1 eV of the edge.", "Values are capped at 50 mₑ. A heavier mass is only rough, and the interpolation's noise can make it far too light.", "Coordinates of k are in the reciprocal axes of the conventional cell.", "The remaining notes are on the crystal's structure and ground state.", "In a crystal of molecules, the gap in r²SCAN+rVV10 was typically 35 to 45% narrower than by G₀W₀ in our tests."], "caution": "Some of these results are doubtful; see the notes after them.", "structure": {"cell": {"a": 5.046, "b": 8.666, "c": 10.516, "alpha": 77.06, "beta": 88.08, "gamma": 91.52}, "sites": [["C", "2i", 0.0277, 0.3957, 0.1805], ["C", "2i", 0.1125, 0.3094, 0.7735], ["C", "2i", 0.1083, 0.68, 0.1424], ["C", "2i", 0.1915, 0.5921, 0.7388], ["C", "2i", 0.1739, 0.5311, 0.1217], ["C", "2i", 0.1816, 0.2129, 0.4878], ["C", "2i", 0.261, 0.4471, 0.7156], ["C", "2i", 0.2719, 0.8197, 0.0776], ["H", "2i", -0.0168, 0.1586, 0.4962], ["H", "2i", 0.0809, 0.2818, 0.1627], ["H", "2i", 0.0421, 0.0737, 0.792], ["H", "2i", 0.1711, 0.34, 0.4803], ["H", "2i", 0.3091, 0.6973, 0.6937], ["H", "2i", 0.2956, 0.1885, 0.4051], ["H", "2i", 0.3428, 0.5245, 0.0576], ["H", "2i", 0.4349, 0.4393, 0.6547], ["H", "2i", 0.4298, 0.1068, 0.0376], ["O", "2i", 0.2361, 0.9551, 0.095], ["O", "2i", 0.3432, 0.9591, 0.6467], ["O", "2i", 0.3906, 0.7894, 0.3812], ["O", "2i", 0.4625, 0.7925, -0.002], ["N", "2i", 0.1804, 0.1617, 0.7533], ["S", "2i", 0.3552, 0.129, 0.6274]], "relaxed_in": "r²SCAN+rVV10", "starting_structure": "a measured one from the Crystallography Open Database"}, "values": {"electron_mass_mₑ": 5.6, "electron_masses_by_direction_mₑ": {"along a": 2.1, "at 8° from [01−1]": 23, "at 4° from [011]": "over 50"}, "electron_density_of_states_mass_mₑ": 7.4, "effective_density_of_conduction_states_at_300_K_per_cm3": 5.1e+20, "conduction_bottom_at": "zone-boundary point k = (0, 0, 0.5)", "distance_to_the_next_conduction_band_eV": 0.16, "hole_mass_mₑ": 4.3, "hole_masses_by_direction_mₑ": {"at 10° from c": 2.2, "at 11° from the normal to the bc plane": 4.4, "normal to the ac plane": "over 50"}, "hole_density_of_states_mass_mₑ": 5.7, "effective_density_of_valence_states_at_300_K_per_cm3": 3.4e+20, "valence_top_at": "zone-boundary point k = (0.5, −0.5, 0)", "distance_to_the_next_valence_band_eV": 0.14}, "ground_state": {"method": "r²SCAN+rVV10", "program": "dft", "energy_above_hull_meV_per_atom": 206, "magnetic_order": "none"}, "notes_on_the_results": {"notes": ["Electrons, whose edge lies at the zone-boundary point k = (0, 0, 0.5): 2.10 mₑ along a, 22.9 at 8° from [01−1] and 79 at 4° from [011], with a harmonic mean of 5.63. Their density-of-states mass, with all bands and valleys, is 7.42 mₑ. At the edge's own wavevector, the next band lies 0.26 eV higher. Among the states within 0.1 eV of the edge, that vertical distance falls to about 0.16 eV.", "Holes, whose edge lies at the zone-boundary point k = (0.5, −0.5, 0): 2.17 mₑ at 10° from c, 4.41 at 11° from the normal to the bc plane and 350 normal to the ac plane, with a harmonic mean of 4.34. Their density-of-states mass, with all bands and valleys, is 5.73 mₑ. At the edge's own wavevector, the next band lies 0.35 eV lower. Among the states within 0.1 eV of the edge, that vertical distance falls to about 0.14 eV.", "HSE06 puts the conduction bottom at zone-boundary point k = (0, 0.5, 0), so the electrons' masses may differ from these.", "The remaining notes are on the crystal's structure and ground state.", "Its volume ends 6% smaller and its cell's c ends 6% shorter than in the measured structure from which it began. The calculation leaves out thermal and zero-point expansion."], "on_the_method": {"known_error": "We have no test on crystals of molecules or on bands as narrow as its electrons' and holes', whose masses depend strongly on the functional, and whose real carriers often hop as small polarons."}}, "run_times": {"this_property": ["r²SCAN+rVV10 single point with band energies, 6 runs (46 atoms, 24 k-points): from 5 s (bands at 2 k-points) to 32 s (bands at 320 k-points) on 16 vCPUs (AMD EPYC), summing to 97 s.", "BoltzTraP2, band interpolation and Boltzmann transport (46 atoms, 4 bands, 340 irreducible k-points): 5 s on 4 vCPUs (Intel Xeon).", "Together these used 26 vCPU-minutes."]}}